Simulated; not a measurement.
{"formula": "Cu5ZnIn2", "space_group": "P4/mmm", "property": "orbital make-up of the electronic states", "method": {"name": "r²SCAN, with Löwdin's projections of the states", "program": "our DFT code", "known_error": "In our tests on 61 crystals, our DFT code and VASP agreed within 0.05 eV on a centre and 1 point on a share nine times in ten, but another choice of orbitals often changes a share by 10 to 60% of itself, and typically moves a centre by 0.1 eV, or by 0.3 for an early metal's d and 0.7 for a metal's p."}, "notes": ["Our DFT code projects the states on free atoms' orbitals, made orthogonal by Löwdin's method, and our own script averages over energy, so counts and shares are approximate.", "A shell's centre is the mean energy of the middle 80% of its filled states, over all its element's atoms, and its marks are the means around their 10% and 90% points. Its count includes its share of the bonds, so a formally empty shell has one too.", "In our tests against measurement (in arXiv:1505.05245 and arXiv:2007.11150), r²SCAN put the d states of Zn and Cd 1.6 to 3.2 eV too high.", "Energies are from the Fermi level, and states are counted down to −12 eV, or −17 for Zn 3d, In 5s and In 5p. A shell may have gaps between its marks, so its centre is a mean and needn't be a level. Weight in a distant band can pull a mark far out, and the centre too.", "Densities of states are of both spins, and are converged to about 5%, except beside narrow peaks and in dips. Those at the Fermi level are averaged over about 0.1 eV, so beside a steep edge they take in its tail.", "The rest of the states lies in shells that aren't named, such as most elements' outer s, or in no orbital, as between the atoms. Most metals' empty p shells aren't projected on, so their neighbours' counts and shares take in part of that weight.", "These states are calculated without spin–orbit coupling, which would split In 5p."], "values": {"filled_shells": {"Cu 3d": {"electrons_per_atom": 9.8, "centre_eV": -3.41, "lower_mark_eV": -4.5, "upper_mark_eV": -2.4}, "Zn 3d": {"electrons_per_atom": 10.0, "centre_eV": -7.9, "lower_mark_eV": -8.1, "upper_mark_eV": -7.4}, "In 5s": {"electrons_per_atom": 1.3, "centre_eV": -6.74, "lower_mark_eV": -9.5, "upper_mark_eV": -1.7}, "In 5p": {"electrons_per_atom": 3.1, "centre_eV": -3.78, "lower_mark_eV": -7.5, "upper_mark_eV": -0.7}}, "states_at_the_fermi_level_per_eV_per_atom": 0.22, "mean_states_per_eV_per_atom_in_ranges_from_the_fermi_level": {"−1.5 to 0 eV": 0.3, "−0.3 to 0 eV": 0.24, "0 to 0.3 eV": 0.22, "0 to 1.5 eV": 0.19}, "shares_at_the_fermi_level_percent": {"In 5p": 42, "Cu 3d": 20, "In 5s": 7, "the rest": 30}, "states_at_the_fermi_level_per_eV_per_atom_of_its_element": {"Cu 3d": 0.069, "Zn 3d": 0.007, "In 5s": 0.061, "In 5p": 0.37}}, "structure": {"cell": {"a": 4.311, "c": 6.09}, "sites": [["Cu", "1a", 0, 0, 0], ["Cu", "4i", 0, 0.5, 0.2472], ["Zn", "1d", 0.5, 0.5, 0.5], ["In", "1b", 0, 0, 0.5], ["In", "1c", 0.5, 0.5, 0]], "relaxed_in": "r²SCAN", "starting_structure": "a calculated one from the Open Quantum Materials Database"}, "ground_state": {"method": "r²SCAN", "program": "our DFT code", "energy_above_hull_meV_per_atom": 79, "magnetic_order": "none"}, "notes_on_the_results": {"notes": ["Within 1.5 eV of the Fermi level the density of states, per eV and atom and averaged over about 0.1 eV, is highest (0.38) at −1.45 eV. Within 1.5 eV of the Fermi level it is lowest (0.16) at +0.85 eV."]}, "run_times": {"this_property": ["Our DFT code, r²SCAN single point with density of states (8 atoms, 384 k-points, 2,475-point k-mesh for the density of states): 64 s on 4 vCPUs (Intel Xeon)."]}}